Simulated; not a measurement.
{"property": "core-level binding energies and their shifts (XPS)", "surface": "bare bixbyite In₂O₃(111)", "species": "AcOH (acetic acid), adsorbed whole. 1 of its O is bonded to 1 In of the surface; 1 of its C is bonded to 1 O of the surface. It donates 1 hydrogen bond.", "structure_from": "r²SCAN+rVV10 in our DFT code relaxed it, after a search with a learned potential. It's the lowest structure found in which the adsorbate stays whole, but the search also met a lower product of a reaction. In that functional it lies at -1.12 eV from the clean slab and the free adsorbate.", "series": ["Core levels after adsorption of AcOH on bare oxides, changing the oxide", "Core levels after adsorption of AcOH on bixbyite In₂O₃(111), changing how the surface is ended"], "slab": "The slab was cut from the bulk crystal, with 3 trilayers, of which the lowest is held. Its back is bare and relaxed. Here its cell has 74 O, 48 In, 2 C and 4 H in all, on 1.78 nm², which makes 0.56 of the added species per nm².", "definition": "A binding energy is the energy that takes one electron out of that atom's core shell, with the other electrons relaxed and the nuclei held, as in the main line of an X-ray photoelectron spectrum (XPS). It counts from the clean face's vacuum level, with the substrate's own lines held where they are on the clean face, as spectra are aligned in practice. A measured spectrum counts from the sample's Fermi level, and so lies several eV lower, so it's the distances between the lines here, the substrate's included, that compare with one. A shift is this line less the other, so that a positive one is a higher binding energy. Its initial-state part is the change in the depth of the shell's Kohn–Sham level without a hole, and its final-state part is the rest, which is negative where the hole is better screened. Satellites, multiplets and vibrations are left out.", "method": "Plane-wave PAW DFT in VASP 6.6.1, in r²SCAN, HSE06 and PBEsol, all on that one structure, with a cutoff of 450 eV, real-space projectors, Gaussian smearing of 0.05 eV, the Γ point, and the Coulomb kernel cut off across the vacuum. The PAW files are O, In_d, C and H. Each energy is the difference of two self-consistent total energies, with and without the hole (ΔSCF). The hole is spherical and has no spin, and the rest of the core is frozen. The runs have no spin. The electron leaves the slab. Our own classical correction turns the thin slab, with a hole in every cell, into a thick solid with one hole. It treats the hole as a charge in a layered dielectric (after Komsa and Pasquarello, Phys. Rev. Lett. 110, 095505, 2013), whose permittivity is the slab's own answer to a field in r²SCAN. With a hole the bands' fillings are held, with few or no empty bands, so VASP's warnings of too few bands and of their order are expected. The energy is minimised until a step gains under 3 meV, or for at most 16 steps (twice, if those still gain over 30), in PBEsol from the ground state's orbitals, and then in each other functional from the last one's. That aims at the state which grows out of the ground state, though where the hole pulls an empty level down, electrons can drift into it. Charges are Bader's, from critic2, and count the hole's own. They're only a rough guide to a shift, since a hole makes its atom's basin swell, and the border between two atoms of one element moves easily. So a species' gain of Bader electrons overstates what the hole draws from the slab, most of all where its atom is bonded to the surface. A bond here is a distance within about 0.4 Å of the sum of two covalent radii.", "scale": "The calculation gives only differences, so each functional is made to match one measured line of each element, which no shift depends on: O 1s at 539.9 eV in H2O gas (as given by Ozaki et al., 2016); C 1s at 290.84 eV in CH4 gas (as given by Wang and Chong, 2025); In 3d5/2 at 443.9 eV from the Fermi level in indium (as given by the X-Ray Data Booklet), with HSE06 made to match r²SCAN on InMe3 gas instead. ", "known_errors": "Our lab check was on OH, water and small molecules on oxides, half of them on TiO₂. r²SCAN missed 14 measured shifts between two lines of one element in one sample by 0.30 eV on average, or 11% of their mean size (HSE06 by 0.31 eV and PBEsol by 0.29 eV), and by 1.1 at most, and had the right sign in 14 of the 14 of 0.2 eV or more. It missed 4 distances between lines of unlike elements by 0.34 eV on average, or 0.16% (HSE06 by 0.26 eV and PBEsol by 0.53 eV), and by 0.5 at most. That met our own marks. The scale of In is set in a metallic crystal, and carries over to other materials less well. On such scales r²SCAN's binding energies of gases were off from measurements by -0.1 to +0.1 eV for Sn, -1.2 to -0.3 eV for Ti, -1.1 to -0.3 eV for Cr, +0.3 to +0.4 eV for Fe and +0.2 to +0.9 eV for Co (at most 0.3%), and no other element was tested. A distance between such a line and another element's has that error too, and shifts between like compounds should be surer. On the molecules by which we chose the PAW files, r²SCAN's shifts differed on average from those of all-electron PySCF, whose whole core relaxes, by 0.03 eV for O (2%; 8 molecules; 0.05 eV in the final-state part alone), 0.05 eV for C (1%; 10 molecules; 0.03 eV in the final-state part alone) and 0.04 eV for In (2%; 3 molecules; 0.08 eV in the final-state part alone). In tests on a few insulators and semiconductors, a line moved by 0.03 eV on average and 0.16 at most with the holes twice as far apart, at the same coverage (21 holes, in PBEsol); by 0.03 eV on average and 0.10 at most with a thicker slab (9 holes, in PBEsol); by 0.01 eV on average and 0.08 at most with a finer k-mesh (15 holes, in PBEsol); by 0.03 eV on average and 0.13 at most with a cutoff of 600 eV and exact projectors (9 holes, in r²SCAN). Between our thin slabs of one compound, the distance of the substrate's own lines from each other varies by up to about 0.4 eV (0.7 in SrTiO₃). No shift of a surface species from a free molecule was checked against measurements, and such a one also has the error of the face's vacuum level. The lines are for this coverage, and include the field of the species in the other cells. In three PBEsol tests outside metals, a quarter of the coverage moved a line by 0.14 to 0.37 eV, or 14 to 27% of the species' change to the vacuum level. A line also depends on its structure: bonds 0.02 Å shorter moved one molecule's Hf 4f by 0.22 eV.", "substrate": {"about": "Its own lines are of a hole on one atom near the clean slab's middle, which is only 4 Å under its outermost atoms, moved by their initial-state shifts to the mean of that element's atoms there.", "binding_energy_eV": {"In 3d5/2": {"r²SCAN": 449.37, "HSE06": 449.38, "PBEsol": 449.3}, "O 1s": {"r²SCAN": 534.94, "HSE06": 534.9, "PBEsol": 535.11}}, "standard_deviation_of_those_atoms'_levels_in_r²SCAN_eV": {"In": 0.1, "O": 0.14}, "electronic_permittivity_in_the_slab's_middle_in_r²SCAN": 4.5, "change_of_the_vacuum_level_from_the_clean_face's_in_r²SCAN_eV": 0.2}, "lines": [{"line": "O 1s", "atom": "O1", "which_is": "O in AcOH, bonded to C, and to In of the surface", "atoms_like_it_with_itself": 1, "bond_lengths_ang": {"C": [1.36], "surface In": [2.09]}, "height_over_the_clean_face's_outermost_heavy_atom_ang": 0.9, "binding_energy_eV": {"r²SCAN": 535.19, "HSE06": 535.11, "PBEsol": 535.35}, "shifts": [{"from": "the substrate's own line", "eV": {"r²SCAN": 0.25, "HSE06": 0.21, "PBEsol": 0.24}, "initial-state_part_in_r²SCAN_eV": -0.89, "final-state_part_in_r²SCAN_eV": 1.14}, {"from": "free AcOH's O bonded to C", "eV": {"r²SCAN": -3.0, "HSE06": -3.08, "PBEsol": -2.91}, "initial-state_part_in_r²SCAN_eV": -0.77, "final-state_part_in_r²SCAN_eV": -2.23}], "in_r²SCAN": {"bader_charge_without_and_with_the_hole_e": [-1.23, -0.72], "species'_gain_of_bader_electrons_with_the_hole": 0.35, "correction_for_the_hole's_images_already_included_eV": 1.86}}, {"line": "C 1s", "atom": "C2", "which_is": "C in AcOH, bonded to 2 O and C, and to O of the surface", "atoms_like_it_with_itself": 1, "bond_lengths_ang": {"O": [1.36, 1.4], "C": [1.51], "surface O": [1.49]}, "height_over_the_clean_face's_outermost_heavy_atom_ang": 1.3, "binding_energy_eV": {"r²SCAN": 293.22, "HSE06": 293.32, "PBEsol": 293.24}, "shifts": [{"from": "free AcOH's C bonded to 2 O and C", "eV": {"r²SCAN": -2.04, "HSE06": -2.15, "PBEsol": -1.93}, "initial-state_part_in_r²SCAN_eV": 0.09, "final-state_part_in_r²SCAN_eV": -2.13}], "in_r²SCAN": {"bader_charge_without_and_with_the_hole_e": [1.56, 0.4], "species'_gain_of_bader_electrons_with_the_hole": 0.62, "correction_for_the_hole's_images_already_included_eV": 1.9}}, {"line": "O 1s", "atom": "O3", "which_is": "O in AcOH, bonded to H and C", "atoms_like_it_with_itself": 1, "bond_lengths_ang": {"H": [0.97], "C": [1.4]}, "hydrogen_bonds": ["donated to O, 2.18 Å from the H"], "height_over_the_clean_face's_outermost_heavy_atom_ang": 1.8, "binding_energy_eV": {"r²SCAN": 537.02, "HSE06": 536.98, "PBEsol": 537.08}, "shifts": [{"from": "the substrate's own line", "eV": {"r²SCAN": 2.08, "HSE06": 2.08, "PBEsol": 1.98}, "initial-state_part_in_r²SCAN_eV": 0.02, "final-state_part_in_r²SCAN_eV": 2.06}, {"from": "free AcOH's O bonded to H and C", "eV": {"r²SCAN": -3.11, "HSE06": -3.17, "PBEsol": -3.05}, "initial-state_part_in_r²SCAN_eV": -1.47, "final-state_part_in_r²SCAN_eV": -1.64}], "in_r²SCAN": {"bader_charge_without_and_with_the_hole_e": [-1.2, -0.75], "species'_gain_of_bader_electrons_with_the_hole": 0.27, "correction_for_the_hole's_images_already_included_eV": 1.93}}, {"line": "C 1s", "atom": "C4", "which_is": "C in AcOH, bonded to 3 H and C", "atoms_like_it_with_itself": 1, "bond_lengths_ang": {"H": [1.09, 1.09, 1.09], "C": [1.51]}, "height_over_the_clean_face's_outermost_heavy_atom_ang": 2.3, "binding_energy_eV": {"r²SCAN": 289.14, "HSE06": 289.11, "PBEsol": 289.2}, "shifts": [{"from": "free AcOH's C bonded to 3 H and C", "eV": {"r²SCAN": -2.43, "HSE06": -2.5, "PBEsol": -2.36}, "initial-state_part_in_r²SCAN_eV": -1.03, "final-state_part_in_r²SCAN_eV": -1.4}], "in_r²SCAN": {"bader_charge_without_and_with_the_hole_e": [0.04, -1.09], "species'_gain_of_bader_electrons_with_the_hole": 0.21, "correction_for_the_hole's_images_already_included_eV": 2.06}}, {"line": "In 3d5/2", "atom": "In5", "which_is": "surface In bonded to 5 O, and to O of the species", "atoms_like_it_with_itself": 1, "bond_lengths_ang": {"O": [2.14, 2.17, 2.17, 2.18, 2.41], "species O": [2.09]}, "height_over_the_clean_face's_outermost_heavy_atom_ang": -0.9, "binding_energy_eV": {"r²SCAN": 449.11, "HSE06": 449.1, "PBEsol": 449.09}, "shifts": [{"from": "the substrate's own line", "eV": {"r²SCAN": -0.26, "HSE06": -0.29, "PBEsol": -0.2}, "initial-state_part_in_r²SCAN_eV": -0.42, "final-state_part_in_r²SCAN_eV": 0.16}], "in_r²SCAN": {"bader_charge_without_and_with_the_hole_e": [1.93, 2.37], "correction_for_the_hole's_images_already_included_eV": 1.69}}, {"line": "O 1s", "atom": "O6", "which_is": "surface O bonded to 3 In, and to C of the species", "atoms_like_it_with_itself": 1, "bond_lengths_ang": {"In": [2.19, 2.2, 2.41], "species C": [1.49]}, "height_over_the_clean_face's_outermost_heavy_atom_ang": 0.1, "binding_energy_eV": {"r²SCAN": 535.5, "HSE06": 535.45, "PBEsol": 535.7}, "shifts": [{"from": "the substrate's own line", "eV": {"r²SCAN": 0.56, "HSE06": 0.55, "PBEsol": 0.6}, "initial-state_part_in_r²SCAN_eV": -0.02, "final-state_part_in_r²SCAN_eV": 0.58}], "in_r²SCAN": {"bader_charge_without_and_with_the_hole_e": [-1.2, -0.75], "correction_for_the_hole's_images_already_included_eV": 1.78}}], "agreement_of_the_functionals": {"shifts_whose_sign_they_agree_on": 8, "shifts_whose_sign_they_disagree_on": 0, "their_mean_span": "0.12 eV, or 7% of the shifts' mean size"}, "clean_face's_top_atoms'_binding_energies_in_r²SCAN_eV": ["O bonded to 3 In, 0.0 Å deep: 534.11", "In bonded to 6 O, 0.8 Å deep: 448.85", "In bonded to 6 O, 1.1 Å deep: 449.18", "In bonded to 5 O, 0.9 Å deep: 449.55", "O bonded to 4 In, 1.8 Å deep: 534.76", "O bonded to 3 In, 0.4 Å deep: 534.51", "O bonded to 3 In, 0.5 Å deep: 534.94"], "structure": {"about": "In Å, with z along the outward normal. The atoms with lines are numbered, and the rest of the species and the slab's nearest atoms follow.", "cell_ang": [[14.324, 0.0, 0.0], [-7.162, 12.405, 0.0], [0.0, 0.0, 22.0]], "atoms": ["O1 0.00 0.00 0.00", "C2 -0.93 -0.92 0.38", "O3 -2.09 -0.32 0.87", "C4 -0.45 -1.93 1.40", "In5 0.71 -0.77 -1.81", "O6 -1.31 -1.67 -0.85", "H -0.13 -1.40 2.29", "H 0.40 -2.49 1.00", "H -1.25 -2.62 1.66", "H -2.21 0.52 0.40", "O 2.12 0.63 -2.58", "O -0.86 0.35 -2.81", "O 2.56 -1.79 -1.34", "O 0.43 -2.63 -2.92", "O -3.09 1.36 -1.41", "In -2.76 -0.64 -2.11", "In -1.17 -3.67 -1.77", "O -2.74 -2.66 -3.01", "O 0.54 -4.67 -0.94", "In -1.45 2.38 -2.24", "In 2.17 -3.76 -2.02", "O -2.93 -4.58 -0.96", "In 4.04 -0.40 -1.80", "O -4.60 -1.37 -1.35"]}, "run_times": ["the ground state of a slab in VASP, in PBEsol and then r²SCAN and then HSE06, with its answer to a field (128 atoms): 3,767 s on 16 vCPUs (AMD EPYC).", "a core hole of a slab in VASP, in PBEsol and then r²SCAN and then HSE06, 6 runs (128 atoms): 1,914 to 2,358 s each on 16 vCPUs (AMD EPYC, Intel Xeon)."]}